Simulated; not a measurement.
{"formula": "NaBr", "space_group": "Fm-3m", "property": "surface energy and band edges", "of": {"face": "(1 0 0)", "termination": "NaBr, with NaBr at 2.95 Å beneath it as cut"}, "method": {"name": "r²SCAN+rVV10 on a slab, with HSE06 for the band edges that are marked so", "program": "dft", "known_error": "In our tests on ten faces, ionisation energies were on average 0.4 eV off in HSE06 and 0.8 in r²SCAN, and up to 1.1 and 1.7 too low (MgO), and seven faces' affinities 0.3 and 0.4 eV off on average, and up to 0.9 and 1.2; the surface energy is untested."}, "notes": ["The cut breaks 11.5 Na–Br (2.95 Å) bonds per nm², for the two new faces together.", "The slab is bare and stoichiometric. A learned potential (PET-OMat) chose its cut and starting positions, from which r²SCAN+rVV10 relaxed it, with its middle held. A reconstruction may have been missed.", "The remaining notes are on the crystal's structure and ground state.", "The gap of a halide in r²SCAN+rVV10 is typically 25 to 35% too narrow, by our tests."], "values": {"surface_energy_J_per_m2": 0.24, "ionisation_energy_eV": 6.58, "electron_affinity_eV": 1.59, "ionisation_energy_hse06_eV": 7.04, "electron_affinity_hse06_eV": 1.54, "gap_at_face_eV": 4.99, "tensile_surface_stress_averaged_over_directions_N_per_m": 0.4, "outer_atoms_move_out_from_slab_middle_A": {"Na": -0.07, "Br": 0.06}}, "measured": ["Measured on NaBr (Fm-3m): electron affinity 0.4 eV (experimental parameter quoted from the review by Poole et al.).", "Measured on NaBr (Fm-3m): surface energy 0.178 J/m² ((001) face, extrapolated to 0 K, cleavage or contact angle)."], "structure": {"cell": {"a": 5.897}, "sites": [["Na", "4a", 0, 0, 0], ["Br", "4b", 0.5, 0.5, 0.5]], "relaxed_in": "r²SCAN+rVV10", "starting_structure": "a measured one from the Crystallography Open Database", "slab": {"atoms": 14, "thickness_A": 20.6, "surface_cell": {"a": 4.17, "b": 4.17, "gamma": 90.0}}}, "ground_state": {"method": "r²SCAN+rVV10", "program": "dft", "energy_above_hull_meV_per_atom": 0, "magnetic_order": "none"}, "run_times": {"this_property": ["The learned potential PET-OMat, first guess at the structure, which DFT may not use (2 atoms): 8 s on 4 vCPUs (AMD EPYC).", "The learned potential PET-OMat, screening and relaxations of candidate slabs, 3 runs (at most 128 atoms): from 17 s (1 face) to 36 s (7 faces) on 16 vCPUs (AMD EPYC), summing to 80 s.", "r²SCAN+rVV10 relaxation in a fixed cell, 3 runs (cell with vacuum): from 15 s (10 atoms, 16 k-points, 3 steps) to 19 s (14 atoms, 12 k-points, 4 steps) on 4 vCPUs (Intel Xeon), summing to 53 s.", "r²SCAN+rVV10 relaxation in a fixed cell, 7 runs (cell with vacuum): from 9 s (20 atoms, 12 k-points, 3 steps) to 43 s (48 atoms, 6 k-points, 3 steps) on 16 vCPUs (Intel Xeon), summing to 2.7 min.", "r²SCAN+rVV10 single point, 13 runs: from 6 s (2 atoms, 225 k-points) to 52 s (28 atoms, 6 k-points, cell with vacuum) on 4 vCPUs (Intel Xeon), summing to 4.0 min.", "r²SCAN+rVV10 single point, 7 runs (cell with vacuum): from 13 s (48 atoms, 3 k-points) to 69 s (64 atoms, 8 k-points) on 16 vCPUs (Intel Xeon), summing to 3.3 min.", "r²SCAN+rVV10 single point with band energies, 5 runs (cell with vacuum): from 9 s (14 atoms, 25 k-points, bands at 23 k-points) to 2.0 min (64 atoms, 8 k-points, bands at 18 k-points) on 16 vCPUs (Intel Xeon), summing to 4.1 min.", "r²SCAN+rVV10 single point with band energies (2 atoms, 5×5×5 k-mesh, bands at 1 k-point): 6 s on 4 vCPUs (Intel Xeon).", "HSE06 single point with band energies (2 atoms, 5×5×5 k-mesh, bands at 1 k-point): 4 s on 16 vCPUs (AMD EPYC).", "HSE06 single point, 5 runs (cell with vacuum): from 7 s (10 atoms, 9 k-points) to 1.8 min (48 atoms, 3 k-points) on 16 vCPUs (Intel Xeon), summing to 4.1 min.", "Together these used 4.5 vCPU-hours.", "These runs were for 5 cuts of its faces together."]}}